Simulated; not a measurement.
{"formula": "CsLiCeBr6", "space_group": "P-31c", "property": "Bader charges", "method": {"name": "r²SCAN+rVV10, with Bader's analysis of the density", "program": "our DFT code", "known_error": "In our tests on over 100 crystals, our DFT code's and VASP's mean charges of an element differed by 0.01 e in the median, and by about 0.3 e at most, in perchlorates, where our DFT code's match a calculation with all the electrons."}, "notes": ["A Bader charge is not an oxidation state: in a salt it's usually smaller, and in an alloy it also counts how the atoms share the space.", "Our own script averages the atoms' charges, and gives any maximum of the density on a bond between two like atoms of a non-metal or metalloid to those atoms.", "The remaining notes are on the crystal's structure and ground state.", "r²SCAN leaves the 4f electron of trivalent Ce at the Fermi level, which can make an insulator a metal. A partly filled 4f shell has several states in r²SCAN, and a calculation can end in one that is up to 0.1 eV per atom above the lowest.", "The gap of a halide in r²SCAN+rVV10 is typically 25 to 35% too narrow, by our tests."], "caution": "The crystal's structure or ground state is in some doubt; see the notes after the results.", "values": {"mean_charges_e": {"Cs": 0.88, "Li": 0.91, "Ce": 2.06, "Br": -0.64}, "mean_basin_volumes_Å3": {"Cs": 39.5, "Li": 3.9, "Ce": 18.7, "Br": 41.5}}, "structure": {"cell": {"a": 7.051, "c": 16.289}, "sites": [["Cs", "2b", 0, 0, 0], ["Li", "2c", "1/3", "2/3", 0.25], ["Ce", "2d", "2/3", "1/3", 0.25], ["Br", "12i", 0.0054, 0.3666, 0.1519]], "relaxed_in": "r²SCAN+rVV10", "starting_structure": "a calculated one from the Alexandria database"}, "ground_state": {"method": "r²SCAN+rVV10", "program": "our DFT code", "energy_above_hull_meV_per_atom": 52, "magnetic_order": "none"}, "notes_on_the_results": {"notes": ["The basins leave out 11% of the cell, where the density is under 0.001 electrons per bohr³.", "The remaining notes are on the crystal's structure and ground state.", "Its Ce comes out tetravalent, with no moment, which is doubtful in a compound without N, O, F or Cl: in our tests Ce was trivalent in all 30 such compounds that had a gap and a measured structure, though most of their formulas ask for that. So the real crystal, if it exists, may have moments on Ce, and then a narrower gap or none, whatever the method's usual error."]}, "run_times": {"this_property": ["Our DFT code, r²SCAN+rVV10 single point with Bader charges (18 atoms, 75 k-points): 45 s on 16 vCPUs (Intel Xeon)."]}}